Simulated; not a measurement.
{"formula": "TiF3", "space_group": "R-3c", "property": "relaxed structure and ground state", "method": {"name": "r²SCAN+D4", "program": "dft", "in_general": "The crystal is relaxed with density functional theory in a plane-wave PAW code, using r²SCAN+D4, with spin. That is r²SCAN, a meta-GGA functional, with the D4 correction for dispersion forces. DFT starts from a learned potential's guess (PET-MAD or PET-OMat) where that lies near the starting structure, and from the starting structure too where the guess goes far. A few collinear magnetic orders are tried wherever a moment survives, and the relaxation keeps the starting symmetry unless such an order lowers it. All this is at 0 K, for perfectly ordered crystals, without zero-point energy, spin–orbit coupling or a Hubbard U. D4 adds an attraction between pairs of atoms, whose strength goes by their elements, their numbers of neighbours and their estimated charges, and a term for triples. For many elements the pairs' strength can change abruptly with the number of neighbours, which put steps of up to 40 meV per atom in the energies of their measured crystals as we scaled the cells. Such steps turned up with Be, Na, Mg, K, Ca, Cr, Mn, Fe, Co, Ni, Rb, Sr, Tc, Ru, Pd, In, Sn, Cs, Ba, Eu, Re, Os, Tl and Pb, though seldom with some of them. Smaller ones, of up to about 7 meV per atom, also turned up with some of the other elements, most often Mo and W."}, "values": {"volume_Å3_per_atom": 13.97, "density_g_per_cm3": 3.12, "formation_energy_eV_per_atom": -3.671, "band_gap_eV": 0.24, "least_direct_gap_eV": 0.56, "magnetic_order": "ferromagnetic", "net_spin_moment_μB_per_formula_unit": 1.0, "largest_atomic_spin_moment_μB": 0.72}, "structure": {"cell": {"a": 5.286, "c": 13.853}, "sites": [["Ti", "6b", 0, 0, 0], ["F", "18e", 0.4141, 0, 0.25]], "relaxed_in": "r²SCAN+D4", "starting_structure": "a measured one from the Crystallography Open Database", "before_relaxation": {"space_group": "R-3c", "cell": {"a": 5.434, "c": 13.642}, "sites": [["Ti", "6b", 0, 0, 0], ["F", "18e", 0.4397, 0, 0.25]]}}, "measured": ["Measured at an unlisted temperature: a = 5.434 Å and c = 13.642 Å (Hoppe and Becker, Zeitschrift für anorganische und allgemeine Chemie 568, 126, 1989; COD 1540115). The relaxed volume is 3.9% smaller. In the measured cell, the relaxed fractional coordinates put every atom within 0.14 Å of its measured place."], "notes_on_the_results": {"notes": ["Relaxed TiF₃: space group R-3c, 8 atoms in the primitive cell, 13.97 Å³ per atom, 3.12 g/cm³", "Neighbours: Ti has 6 F at 1.97 Å [TiF₆ octahedron]. F has 2 Ti at 1.97 Å (153° apart). The shortest Ti–Ti distance is 3.83 Å.", "DFT ends in this structure both from the starting structure and from a learned potential's guess.", "Formation energy: −3.671 eV per atom, from ω-Ti (space group P6/mmm; r²SCAN+D4 puts this form 18 meV per atom lower than hcp Ti) and F₂ molecules.", "Magnetism: ferromagnetic, with a net moment of 1.00 μB per formula unit (μ₀M = 0.209 T). The pairs that F bridges at over 140° are Ti–F–Ti at 3.83 Å (153°). The moments within atomic spheres, whose radii are about 0.4 of each atom's shortest bond and so grow with it, are Ti 0.72 μB.", "This is the lowest state found from 18 collinear starts. On one structure close to the final one, rougher runs with fewer k-points give the states these energies in meV per Ti, by the share of Ti–Ti pairs that are opposed: parallel, 0; 1/3 at 3.83 Å and all at 5.26 Å, +7.8; 2/3 at 3.83 Å and none at 5.26 Å, +15.5; 1/3 at 3.83 Å and none at 5.26 Å, +15.5; all at 3.83 Å and none at 5.26 Å, +34. With each relaxed and with the full k-points, the best other state lies 6.7 meV per Ti higher. The list leaves out further states, from +25 up.", "The starting symmetry leaves electrons in a partly filled degenerate level, so strains that split it were tried too, and led to this state.", "Parallel spins gain 66 meV per Ti on leaving the crystal's symmetry, under which the electrons share a degenerate level's orbitals equally. That comes from filling some of those orbitals rather than others, together with the distortion, and mostly from the filling if the atoms hardly move.", "That distortion strains the crystal by up to 0.6% and shifts atoms by up to 0.04 Å, which is averaged out in the structure above. Before that averaging, Ti has 6 F (2 at 1.93, 2 at 1.97 and 2 at 2.00 Å).", "Band gap (r²SCAN+D4): 0.24 eV, indirect, from a point near k = (0.02, 0.01, 1.44) to Γ. Both edges belong to the majority spin. The least direct gap within one spin is 0.56 eV, at a point near k = (0, 0.18, 0.45). Here k is in the reciprocal axes of the conventional cell."]}, "run_times": {"this_calculation": ["r²SCAN+D4 single point, 13 runs: from 4 s (8 atoms, 256 k-points, spin-polarised, light settings) to 25 s (8 atoms, 98 k-points, spin-polarised, light settings) on 4 vCPUs, summing to 2.1 min.", "r²SCAN+D4 single point, 13 runs (spin-polarised): from 3 s (16 atoms, 90 k-points, light settings) to 20 s (32 atoms, 108 k-points) on 16 vCPUs, summing to 2.1 min.", "r²SCAN+D4 relaxation, with its SCF unconverged (8 atoms, 7×7×7 k-mesh, spin-polarised): 40 s on 16 vCPUs (Intel Xeon).", "r²SCAN+D4 relaxation (8 atoms, 7×7×7 k-mesh, spin-polarised, 12 steps): 4.1 min on 16 vCPUs (Intel Xeon).", "r²SCAN+D4 relaxation (8 atoms, 5×5×5 k-mesh, spin-polarised, 9 steps): 42 s on 4 vCPUs (AMD EPYC).", "r²SCAN+D4 single point (8 atoms, 108 k-points, spin-polarised): 13 s on 4 vCPUs (AMD EPYC).", "r²SCAN+D4 relaxation, 8 runs (spin-polarised): from 9 s (16 atoms, 90 k-points, 3 steps) to 43 s (32 atoms, 54 k-points, 15 steps) on 16 vCPUs (AMD EPYC), summing to 3.0 min.", "r²SCAN+D4 single point with band energies, 2 runs (8 atoms, 7×7×7 k-mesh, spin-polarised): 13 s (bands at 31 k-points) and 19 s (bands at 284 k-points) on 16 vCPUs.", "Together these used 3.0 vCPU-hours."]}}